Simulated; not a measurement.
{"material": "HfO2 with Ti on 12.5% of the cation sites, as a (001) film at 0% biaxial strain", "series": ["HfO2 with n Ti on cation sites, in a cell of 32 formula units, as a (001) film at 0% strain: the number n changes", "Fluorite oxides with 4 Ti on cation sites, in a cell of 32 formula units, as a (001) film at 0% strain: the host changes", "HfO2 with 4 X on cation sites, in a cell of 32 formula units, as a (001) film at 0% strain: the element X changes", "HfO2 with 4 Ti on cation sites, in a cell of 32 formula units, as a (001) film: the strain changes"], "method": "Plane-wave PAW DFT in our DFT code, with static nuclei, in a neutral periodic cell of 32 formula units, Hf28Ti4O64. Structures were searched with the learned potential PET-MAD, which also proposed the steps, and relaxed on r²SCAN+rVV10's forces at the k-point (¼, ¼, ¼). Values in r²SCAN, PBEsol and LDA are each relaxed again in that functional, on its own lattice, and HSE06's are single points on the r²SCAN+rVV10 structures. Energies, gaps and charges are taken on four k-points that include Γ, after a search for lower electronic states, which also tries spin in the main method, and in the others if the gap is narrow. A gap is between the last filled and the first empty level there, a defect's included. The smooth cutoff is centred at 570 eV, or 510 eV in HSE06. The film is a bulk cell with no surfaces, whose plane is held at this strain from the same composition's stress-free polar phase (positive is tensile). It can stretch and shear out of that plane. The polar phase's long axis is a, its polar and spacer layers alternate along b, and its polar axis is c. Space groups are those of the pure oxides. Each phase was tested for a plateau by relaxing its atoms further, towards 0.001 eV/Å, and then its cell if they moved, and any fall of over 0.5 meV per formula unit was kept. The cations are in one fixed quasi-random arrangement. Coordinations are Hoppe's effective ones, with their weighted bond lengths. The search for the tetragonal phase leans against forms in which Hf and Zr lose their eighth bond, and of two searches for a sevenfold phase, one that keeps it whole is preferred to one that half collapses. Each rival phase is clamped to the same plane, in the lowest of the orientations that fit it best. The polar phase has the film's named orientation, and is listed again in its own lowest one, which is the fair match for its rivals. Lattices are in the first one's axes. The orientations that are tried follow the pure phase's shape and symmetry, so with dopants or vacancies an untried one can lie lower. The other methods keep the main one's orientations, which needn't be their lowest, as the functionals differ in how far they favour a denser one. A phase that wasn't found may last in an orientation that fits less well. Two cells' levels are lined up by the mean electrostatic potential at their O atoms. There is no vibrational, surface or interface energy.", "known_errors": ["The checks against measurements give mean differences, for r²SCAN+rVV10 unless another method is named. Our marks were set beforehand. A value's is in brackets, and changes between compositions or stresses have to be within 50% of their size, with 80% going the right way.", "The polar phase's lattice constants, against measured ones of HfO2 with Ce, Y or Zr and of ZrO2: 0.6% off on 16 values (mark 1%). This met our marks.", "The HSE06 gap, against a film of Hf0.5Zr0.5O2: 6% too high on 1 value (mark 10%). This met our marks.", "The tetragonal phase's energy over the monoclinic's at 0 K, against the heats of that change in hot HfO2 and ZrO2: 28% too high on 2 values (mark 30%); the change is 98% off. This missed our marks.", "Whether the dopants with which one lab found a high remanent polarisation (Y, La, Sr, Ba, Nd, Sm and Er) favour polar over monoclinic HfO2, at 6.25%, more than those with a low one (Al, Ga, In, Mg, Co and Ni): 42 of 42 pairs go the right way. This met our marks. The order within either group wasn't tested.", "Which way HfO2's phases move with more Y, Sr, Ba, Mg or Ce, against experiment: 5 of 6 go the right way. This met our marks. The wrong one is Mg's.", "Other dopants weren't checked, nor the effects of vacancies or strain.", "VASP's r²SCAN+rVV10 differs by 6% on 23 energies (of 36 meV per formula unit on average).", "In undoped crystals, on 33 energies (of 47 meV per formula unit on average), the differences from the RPA are 6% for r²SCAN+rVV10, 33% for r²SCAN, 13% for PBEsol, 35% for LDA and 50% for HSE06.", "A doped cell's stress-free phases are searched twice, the second time harder. So a lower form may remain.", "Another quasi-random arrangement of the dopants changed 84 energies between phases by 24% on average, and 28 meV per formula unit at most."], "doubts": ["Some of these results are doubtful; see the notes after them."], "energy_over_the_polar_phase_meV_per_formula_unit": {"monoclinic (P2₁/c)": {"r²SCAN+rVV10": -44.4, "r²SCAN": -55.6, "PBEsol": -60.5, "LDA": -52.1, "HSE06": -62.3, "methods_agree_on_the_sign": "yes"}, "antipolar orthorhombic (Pbca)": {"r²SCAN+rVV10": -12.5, "r²SCAN": -4.9, "PBEsol": -10.3, "LDA": -14.0, "HSE06": -5.5, "methods_agree_on_the_sign": "yes"}, "tetragonal (P4₂/nmc)": {"r²SCAN+rVV10": 40.9, "r²SCAN": 33.6, "PBEsol": 37.0, "LDA": 44.6, "HSE06": 26.0, "methods_agree_on_the_sign": "yes"}, "non-polar orthorhombic (Pbcn)": {"r²SCAN+rVV10": 46.4, "r²SCAN": 10.1, "PBEsol": 45.6, "LDA": 99.1, "HSE06": -28.2, "methods_agree_on_the_sign": "no"}, "best-oriented polar": {"r²SCAN+rVV10": 0.0, "r²SCAN": 0.0, "PBEsol": 0.0, "LDA": 0.0, "HSE06": 0.0, "methods_agree_on_the_sign": "too close to tell"}}, "lowest_of_these": {"r²SCAN+rVV10": "monoclinic", "r²SCAN": "monoclinic", "PBEsol": "monoclinic", "LDA": "monoclinic", "HSE06": "monoclinic"}, "changes": {"from": "HfO2 with Ti on 12.5% of the cation sites, stress-free", "the monoclinic (P2₁/c) phase's energy over that of the polar phase in the film's named orientation, in meV per formula unit": {"r²SCAN+rVV10": 7.1, "r²SCAN": 11.9, "PBEsol": 7.6, "LDA": 5.5, "HSE06": 13.4, "methods_agree_on_the_sign": "yes"}, "the antipolar orthorhombic (Pbca) phase's energy over that of the polar phase in the film's named orientation, in meV per formula unit": {"r²SCAN+rVV10": 2.7, "r²SCAN": 4.7, "PBEsol": 2.3, "LDA": 1.6, "HSE06": 0.7, "methods_agree_on_the_sign": "too close to tell"}, "the tetragonal (P4₂/nmc) phase's energy over that of the polar phase in the film's named orientation, in meV per formula unit": {"r²SCAN+rVV10": 0.3, "r²SCAN": 0.0, "PBEsol": -0.6, "LDA": 4.2, "HSE06": 1.1, "methods_agree_on_the_sign": "too close to tell", "note": "In the other case the tetragonal cell has lost many of its eighth bonds."}, "the non-polar orthorhombic (Pbcn) phase's energy over that of the polar phase in the film's named orientation, in meV per formula unit": {"r²SCAN+rVV10": 22.5, "r²SCAN": 27.6, "PBEsol": 20.5, "LDA": 17.0, "HSE06": 17.1, "methods_agree_on_the_sign": "yes"}, "the polar phase's gap, in eV": {"r²SCAN+rVV10": 0.0, "r²SCAN": 0.01, "PBEsol": 0.0, "LDA": 0.0, "HSE06": 0.0, "methods_agree_on_the_sign": "too close to tell"}, "the polar phase's last filled and first empty levels, in eV": {"HSE06": [0.0, 0.0]}}, "phases": {"polar orthorhombic (Pca2₁)": {"search": "PET-MAD relaxed 17 starts, of which 17 kept this phase, and r²SCAN+rVV10 refined 1.", "r²SCAN+rVV10": {"a_b_c_A": [5.212, 4.978, 5.017], "angles_deg": [90.3, 89.9, 90.0], "volume_per_cation_site_A3": 32.54, "by_element": {"Ti": {"coordination": 6.1, "bond_A": 2.02, "bader_charge_e": 2.36}, "Hf": {"coordination": 6.8, "bond_A": 2.126, "bader_charge_e": 2.73}, "O": {"coordination": 3.4, "bond_A": 2.109, "bader_charge_e": -1.34}}, "mean_anion_shifts_from_fluorite_A": {"tetragonal_along_a": 0.36, "polar_along_c": 0.279, "antipolar_along_c": 0.284}, "mean_stress_in_the_plane_GPa": 0.0, "rms_shift_from_the_pure_phase_A": 0.07}, "r²SCAN": {"a_b_c_A": [5.239, 4.99, 5.035], "angles_deg": [90.4, 89.8, 90.0]}, "PBEsol": {"a_b_c_A": [5.208, 4.977, 5.015], "angles_deg": [90.3, 89.9, 90.0]}, "LDA": {"a_b_c_A": [5.156, 4.937, 4.968], "angles_deg": [90.2, 89.9, 90.0]}, "gap_eV": {"r²SCAN+rVV10": 3.3, "r²SCAN": 3.31, "PBEsol": 2.92, "LDA": 2.95, "HSE06": 4.59}}, "monoclinic (P2₁/c)": {"search": "PET-MAD relaxed 20 starts, of which 20 kept this phase, and r²SCAN+rVV10 refined 2.", "r²SCAN+rVV10": {"a_b_c_A": [5.212, 4.978, 5.212], "angles_deg": [98.7, 89.9, 90.0], "volume_per_cation_site_A3": 33.41, "by_element": {"Ti": {"coordination": 6.0, "bond_A": 2.019, "bader_charge_e": 2.35}, "Hf": {"coordination": 6.8, "bond_A": 2.122, "bader_charge_e": 2.72}, "O": {"coordination": 3.4, "bond_A": 2.108, "bader_charge_e": -1.34}}, "mean_stress_in_the_plane_GPa": -0.1}, "r²SCAN": {"a_b_c_A": [5.239, 4.99, 5.238], "angles_deg": [98.9, 89.9, 90.0]}, "PBEsol": {"a_b_c_A": [5.208, 4.977, 5.229], "angles_deg": [99.0, 89.9, 90.0]}, "LDA": {"a_b_c_A": [5.156, 4.937, 5.174], "angles_deg": [99.0, 89.9, 90.0]}, "gap_eV": {"r²SCAN+rVV10": 3.42, "r²SCAN": 3.37, "PBEsol": 3.02, "LDA": 3.04, "HSE06": 4.69}, "last_filled_and_first_empty_levels'_shifts_from_the_polar_phase_eV": {"HSE06": [-0.05, 0.06]}}, "antipolar orthorhombic (Pbca)": {"search": "PET-MAD relaxed 18 starts, of which 18 kept this phase, and r²SCAN+rVV10 refined 2.", "r²SCAN+rVV10": {"a_b_c_A": [5.212, 4.978, 5.002], "angles_deg": [90.2, 89.9, 90.0], "volume_per_cation_site_A3": 32.44, "by_element": {"Ti": {"coordination": 6.5, "bond_A": 2.046, "bader_charge_e": 2.36}, "Hf": {"coordination": 6.9, "bond_A": 2.133, "bader_charge_e": 2.73}, "O": {"coordination": 3.4, "bond_A": 2.118, "bader_charge_e": -1.34}}, "mean_stress_in_the_plane_GPa": 2.5}, "r²SCAN": {"a_b_c_A": [5.239, 4.99, 5.013], "angles_deg": [90.1, 89.9, 90.0]}, "PBEsol": {"a_b_c_A": [5.208, 4.977, 5.001], "angles_deg": [90.2, 89.9, 90.0]}, "LDA": {"a_b_c_A": [5.156, 4.937, 4.957], "angles_deg": [90.2, 90.0, 90.0]}, "gap_eV": {"r²SCAN+rVV10": 3.31, "r²SCAN": 3.27, "PBEsol": 2.92, "LDA": 2.95, "HSE06": 4.57}, "last_filled_and_first_empty_levels'_shifts_from_the_polar_phase_eV": {"HSE06": [-0.1, -0.11]}}, "tetragonal (P4₂/nmc)": {"search": "PET-MAD relaxed 25 starts, of which 23 kept this phase, and r²SCAN+rVV10 refined 4.", "r²SCAN+rVV10": {"a_b_c_A": [5.212, 4.978, 5.056], "angles_deg": [91.0, 88.4, 90.0], "volume_per_cation_site_A3": 32.78, "by_element": {"Ti": {"coordination": 4.7, "bond_A": 1.907, "bader_charge_e": 2.34}, "Hf": {"coordination": 6.5, "bond_A": 2.118, "bader_charge_e": 2.73}, "O": {"coordination": 3.1, "bond_A": 2.087, "bader_charge_e": -1.34}}, "mean_stress_in_the_plane_GPa": -2.5, "rms_shift_from_the_pure_phase_A": 0.28, "share_of_Hf_and_Zr_with_eight_bonds_of_those_that_vacancies_allow": 0.5}, "r²SCAN": {"a_b_c_A": [5.239, 4.99, 5.07], "angles_deg": [91.1, 87.9, 90.0]}, "PBEsol": {"a_b_c_A": [5.208, 4.977, 5.056], "angles_deg": [91.0, 88.0, 90.0]}, "LDA": {"a_b_c_A": [5.156, 4.937, 5.011], "angles_deg": [90.8, 88.4, 90.0]}, "gap_eV": {"r²SCAN+rVV10": 3.64, "r²SCAN": 3.74, "PBEsol": 3.27, "LDA": 3.16, "HSE06": 4.95}, "last_filled_and_first_empty_levels'_shifts_from_the_polar_phase_eV": {"HSE06": [-0.13, 0.23]}}, "non-polar orthorhombic (Pbcn)": {"search": "PET-MAD relaxed 17 starts, of which 17 kept this phase, and r²SCAN+rVV10 refined 1.", "r²SCAN+rVV10": {"a_b_c_A": [5.212, 4.978, 5.575], "volume_per_cation_site_A3": 36.16, "by_element": {"Ti": {"coordination": 5.6, "bond_A": 1.979, "bader_charge_e": 2.38}, "Hf": {"coordination": 5.9, "bond_A": 2.09, "bader_charge_e": 2.74}, "O": {"coordination": 2.9, "bond_A": 2.073, "bader_charge_e": -1.35}}, "mean_stress_in_the_plane_GPa": 5.9}, "r²SCAN": {"a_b_c_A": [5.239, 4.99, 5.594]}, "PBEsol": {"a_b_c_A": [5.208, 4.977, 5.578]}, "LDA": {"a_b_c_A": [5.156, 4.937, 5.514]}, "gap_eV": {"r²SCAN+rVV10": 3.56, "r²SCAN": 3.49, "PBEsol": 3.17, "LDA": 3.26, "HSE06": 4.85}, "last_filled_and_first_empty_levels'_shifts_from_the_polar_phase_eV": {"HSE06": [-0.28, -0.02]}}, "best-oriented polar": {"search": "PET-MAD relaxed 18 starts, of which 18 kept this phase, and r²SCAN+rVV10 refined 2.", "r²SCAN+rVV10": {"a_b_c_A": [5.212, 4.978, 5.017], "angles_deg": [90.3, 89.9, 90.0], "volume_per_cation_site_A3": 32.54, "by_element": {"Ti": {"coordination": 6.1, "bond_A": 2.02, "bader_charge_e": 2.36}, "Hf": {"coordination": 6.8, "bond_A": 2.126, "bader_charge_e": 2.73}, "O": {"coordination": 3.4, "bond_A": 2.109, "bader_charge_e": -1.34}}, "mean_stress_in_the_plane_GPa": 0.0}, "r²SCAN": {"a_b_c_A": [5.239, 4.99, 5.035], "angles_deg": [90.4, 89.8, 90.0]}, "PBEsol": {"a_b_c_A": [5.208, 4.977, 5.015], "angles_deg": [90.3, 89.9, 90.0]}, "LDA": {"a_b_c_A": [5.156, 4.937, 4.968], "angles_deg": [90.2, 89.9, 90.0]}, "gap_eV": {"r²SCAN+rVV10": 3.3, "r²SCAN": 3.31, "PBEsol": 2.92, "LDA": 2.95, "HSE06": 4.59}, "last_filled_and_first_empty_levels'_shifts_from_the_polar_phase_eV": {"HSE06": [0.0, 0.0]}}}, "r²SCAN+rVV10_structure_of_the_polar_phase": {"cell_A": [[10.424, 0.0, 0.0], [0.0, 9.955, 0.0], [0.025, -0.051, 10.035]], "fractional_positions": {"Ti": "0.0204 0.0047 0.0020; 0.2308 0.5082 0.2511; 0.5226 0.5038 0.5056; 0.4821 0.7417 0.7442", "Hf": "0.0171 0.0088 0.4992; 0.9846 0.2397 0.2471; 0.9837 0.2399 0.7520; 0.0186 0.5102 0.0028; 0.0156 0.5078 0.4976; 0.9854 0.7422 0.2506; 0.9851 0.7416 0.7494; 0.2343 0.0108 0.2489; 0.2339 0.0053 0.7529; 0.2637 0.2437 0.0014; 0.2649 0.2454 0.5019; 0.2352 0.5101 0.7473; 0.2691 0.7403 0.9971; 0.2670 0.7369 0.4963; 0.5134 0.0074 0.0020; 0.5141 0.0075 0.4995; 0.4856 0.2478 0.2527; 0.4833 0.2413 0.7509; 0.5160 0.5133 0.9944; 0.4806 0.7370 0.2492; 0.7335 0.0090 0.2482; 0.7337 0.0078 0.7530; 0.7665 0.2410 0.9989; 0.7661 0.2406 0.5015; 0.7318 0.5087 0.2508; 0.7332 0.5125 0.7488; 0.7657 0.7447 0.0016; 0.7628 0.7403 0.5010", "O": "0.1338 0.1463 0.1261; 0.1167 0.1466 0.3763; 0.1349 0.1449 0.6276; 0.1116 0.1397 0.8804; 0.0684 0.4133 0.1841; 0.1857 0.4131 0.4259; 0.0669 0.4095 0.6779; 0.1839 0.4114 0.9273; 0.1395 0.6420 0.1290; 0.1143 0.6435 0.3746; 0.1337 0.6451 0.6247; 0.1174 0.6481 0.8765; 0.0649 0.9134 0.1752; 0.1838 0.9089 0.4268; 0.0682 0.9095 0.6792; 0.1813 0.9135 0.9363; 0.3838 0.1142 0.1278; 0.3667 0.1113 0.3774; 0.3832 0.1018 0.6277; 0.3638 0.1069 0.8776; 0.3124 0.3524 0.1883; 0.4384 0.3512 0.4394; 0.3158 0.3384 0.6832; 0.4330 0.3411 0.9318; 0.3833 0.6065 0.1187; 0.3556 0.6041 0.3633; 0.3920 0.6043 0.6161; 0.3698 0.6062 0.8667; 0.3190 0.8449 0.1738; 0.4307 0.8399 0.4274; 0.3189 0.8319 0.6846; 0.4348 0.8395 0.9211; 0.6337 0.1470 0.1266; 0.6154 0.1472 0.3768; 0.6321 0.1394 0.6269; 0.6137 0.1448 0.8767; 0.5660 0.4127 0.1775; 0.6820 0.4124 0.4347; 0.5659 0.4108 0.6749; 0.6841 0.4132 0.9281; 0.6339 0.6469 0.1244; 0.6082 0.6380 0.3788; 0.6312 0.6435 0.6243; 0.6136 0.6526 0.8695; 0.5643 0.9108 0.1819; 0.6825 0.9105 0.4317; 0.5624 0.8978 0.6835; 0.6852 0.9150 0.9363; 0.8879 0.1008 0.1186; 0.8668 0.1041 0.3728; 0.8831 0.1037 0.6241; 0.8647 0.1071 0.8728; 0.8162 0.3380 0.1820; 0.9326 0.3383 0.4304; 0.8151 0.3389 0.6824; 0.9344 0.3420 0.9324; 0.8843 0.6059 0.1257; 0.8638 0.6055 0.3752; 0.8835 0.6049 0.6251; 0.8674 0.6114 0.8761; 0.8148 0.8375 0.1849; 0.9336 0.8387 0.4328; 0.8157 0.8380 0.6842; 0.9379 0.8524 0.9356"}}, "notes_on_the_results": {"doubts": ["The cell that is listed as tetragonal is so only on average. It has distorted with the cell's own period, and only 50% of the Hf and Zr that could have eight bonds keep them. An undistorted tetragonal phase would lie higher."]}, "run_times": ["one phase's search with PET-MAD, and its r²SCAN+rVV10 relaxations in our DFT code, 10 runs (96 atoms): 187 to 1,332 s each on 4 vCPUs (AMD EPYC).", "tighter r²SCAN+rVV10 relaxations of the phases in our DFT code, 7 runs (96 atoms): 63 to 169 s each on 8 vCPUs (AMD EPYC 9755, Intel Xeon).", "one phase's r²SCAN+rVV10 relaxations in our DFT code as a clamped film, with starts and steps from PET-MAD, 6 runs (96 atoms): 146 to 538 s each on 8 vCPUs (AMD EPYC, AMD EPYC 9755, Intel Xeon).", "r²SCAN+rVV10 single points in our DFT code, with a search for lower electronic states and Bader charges (96 atoms): 2,287 s on 8 vCPUs (AMD EPYC 9755).", "the phases, bands and saddle relaxed again in r²SCAN, in our DFT code, with steps from PET-MAD (96 atoms): 3,893 s on 8 vCPUs (AMD EPYC 9755).", "tighter r²SCAN relaxations of the phases in our DFT code (96 atoms): 365 s on 8 vCPUs (AMD EPYC 9755).", "r²SCAN single points in our DFT code, with a search for lower electronic states (96 atoms): 1,063 s on 8 vCPUs (AMD EPYC 9755).", "the phases, bands and saddle relaxed again in PBEsol, in our DFT code, with steps from PET-MAD (96 atoms): 2,618 s on 8 vCPUs (AMD EPYC 9755).", "tighter PBEsol relaxations of the phases in our DFT code (96 atoms): 398 s on 8 vCPUs (AMD EPYC 9755).", "PBEsol single points in our DFT code, with a search for lower electronic states (96 atoms): 343 s on 8 vCPUs (AMD EPYC 9755).", "the phases, bands and saddle relaxed again in LDA, in our DFT code, with steps from PET-MAD (96 atoms): 3,120 s on 8 vCPUs (AMD EPYC 9755).", "tighter LDA relaxations of the phases in our DFT code (96 atoms): 338 s on 8 vCPUs (AMD EPYC 9755).", "LDA single points in our DFT code, with a search for lower electronic states (96 atoms): 231 s on 8 vCPUs (AMD EPYC 9755).", "HSE06 single points in our DFT code, with a search for lower electronic states, 2 runs (96 atoms): 84 to 112 s each on one H100."]}